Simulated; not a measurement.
{"series": "Exchange of Et in AsEt3 with a co-reactant, in the gas", "what_changes": "the co-reactant", "about": "These values are gathered from the members' own records, and the series may have further members that aren't given here. A pair of members is compared in the methods that have both. The methods disagree on it if two put it in opposite orders, each by more than any stated margin, and it's otherwise too close to tell if one is within that margin. Signs are counted likewise. A percentage is null where the mean size is within the margin. Agreement between methods doesn't show that they're right.", "quantities": [{"quantity": "the reaction's enthalpy at 298 K, in kJ/mol", "methods_and_checks": ["Single points, in Gaussian bases, on PBE0-D3(BJ) structures, with shared vibrational and spin–orbit terms. CCSD(T) is in a triple-zeta basis, with MP2's correction to quadruple zeta. A member may never have been made. The check that follows covers only the members that are marked as within it. On 30 measured exchange enthalpies (nearly all the mean, per ligand, of replacing all of a centre's halides, methyls or hydrides with HF or water), ωB97M-V is off by a mean of 5 kJ/mol (11%), and passes the marks that were set beforehand."], "members": [{"member": "HF, which leaves F on the centre and gives H–Et", "note": "It's within the check.", "ωB97M-V": -55.5, "PBE0-D3(BJ)": -46.7, "r²SCAN-D4": -59.6, "ωB97M(2)": -51.6, "CCSD(T)": -39.9}, {"member": "NH3, which leaves NH2 on the centre and gives H–Et", "ωB97M-V": -6.5, "PBE0-D3(BJ)": -3.8, "r²SCAN-D4": -7.5, "ωB97M(2)": -5.9, "CCSD(T)": -1.9}, {"member": "H2O, which leaves OH on the centre and gives H–Et", "ωB97M-V": -25.4, "PBE0-D3(BJ)": -19.8, "r²SCAN-D4": -29.6, "ωB97M(2)": -24.9, "CCSD(T)": -17.7}], "agreement": {"margin": 4.0, "all methods": {"on_each_member's_sign": {"agree": 2, "disagree": 0, "too_close_to_tell": 1}, "on_each_pair's_order": {"agree": 3, "disagree": 0}}, "PBE0-D3(BJ) against ωB97M-V": {"on_each_member's_sign": {"agree": 2, "disagree": 0, "too_close_to_tell": 1}, "on_each_pair's_order": {"agree": 3, "disagree": 0}, "mean_difference": 5.7, "mean_absolute_difference_as_percent_of_the_mean_size": 19.6, "mean_absolute_difference_in_changes_between_members_as_percent_of_their_mean_size": 12.4}, "r²SCAN-D4 against ωB97M-V": {"on_each_member's_sign": {"agree": 3, "disagree": 0}, "on_each_pair's_order": {"agree": 3, "disagree": 0}, "mean_difference": -3.1, "mean_absolute_difference_as_percent_of_the_mean_size": 10.6, "mean_absolute_difference_in_changes_between_members_as_percent_of_their_mean_size": 6.5}, "ωB97M(2) against ωB97M-V": {"on_each_member's_sign": {"agree": 3, "disagree": 0}, "on_each_pair's_order": {"agree": 3, "disagree": 0}, "mean_difference": 1.67, "mean_absolute_difference_as_percent_of_the_mean_size": 5.7, "mean_absolute_difference_in_changes_between_members_as_percent_of_their_mean_size": 6.9}, "CCSD(T) against ωB97M-V": {"on_each_member's_sign": {"agree": 2, "disagree": 0, "too_close_to_tell": 1}, "on_each_pair's_order": {"agree": 3, "disagree": 0}, "mean_difference": 9.3, "mean_absolute_difference_as_percent_of_the_mean_size": 31.9, "mean_absolute_difference_in_changes_between_members_as_percent_of_their_mean_size": 22.4}}}, {"quantity": "the saddle point's enthalpy over the separate reactants at 298 K, in kJ/mol", "methods_and_checks": ["Single points, in Gaussian bases, on PBE0-D3(BJ) structures, with shared vibrational and spin–orbit terms. CCSD(T) is in a triple-zeta basis, with MP2's correction to quadruple zeta. A member may never have been made. The check that follows covers only the members that are marked as within it. A check on 9 measured activation energies (of β-hydride elimination from alkyls of B, Al and Ga, and of the decay of SiH4, Si2H6 and GeH4) missed its marks, as only 5 gave a saddle in PBE0. With ωB97M-V added for such saddles, 9 of the same cases give one, and ωB97M-V is off by a mean of 10 kJ/mol (6.3%), and most on Si2H6, whose saddle lies under its products. Its changes between like molecules are 83% off, and too few are clear for a verdict. Any complex of the two reactants isn't calculated here. Where a Lewis acid meets a base such as NH3 or H2O, the barrier from their complex can be higher by 100 kJ/mol or more."], "members": [{"member": "HF, which leaves F on the centre and gives H–Et", "ωB97M-V": 194.5, "PBE0-D3(BJ)": 190.5, "r²SCAN-D4": 176.0, "ωB97M(2)": 203.9, "CCSD(T)": 214.7}, {"member": "NH3, which leaves NH2 on the centre and gives H–Et", "ωB97M-V": 259.1, "PBE0-D3(BJ)": 245.9, "r²SCAN-D4": 242.1, "ωB97M(2)": 265.4, "CCSD(T)": 266.6}, {"member": "H2O, which leaves OH on the centre and gives H–Et", "ωB97M-V": 259.7, "PBE0-D3(BJ)": 248.3, "r²SCAN-D4": 234.3, "ωB97M(2)": 266.0, "CCSD(T)": 271.5}], "agreement": {"margin": 4.0, "all methods": {"on_each_member's_sign": {"agree": 3, "disagree": 0}, "on_each_pair's_order": {"agree": 2, "disagree": 1}}, "PBE0-D3(BJ) against ωB97M-V": {"on_each_member's_sign": {"agree": 3, "disagree": 0}, "on_each_pair's_order": {"agree": 2, "disagree": 0, "too_close_to_tell": 1}, "mean_difference": -9.53, "mean_absolute_difference_as_percent_of_the_mean_size": 4.0, "mean_absolute_difference_in_changes_between_members_as_percent_of_their_mean_size": 14.1}, "r²SCAN-D4 against ωB97M-V": {"on_each_member's_sign": {"agree": 3, "disagree": 0}, "on_each_pair's_order": {"agree": 2, "disagree": 0, "too_close_to_tell": 1}, "mean_difference": -20.3, "mean_absolute_difference_as_percent_of_the_mean_size": 8.5, "mean_absolute_difference_in_changes_between_members_as_percent_of_their_mean_size": 12.9}, "ωB97M(2) against ωB97M-V": {"on_each_member's_sign": {"agree": 3, "disagree": 0}, "on_each_pair's_order": {"agree": 2, "disagree": 0, "too_close_to_tell": 1}, "mean_difference": 7.33, "mean_absolute_difference_as_percent_of_the_mean_size": 3.1, "mean_absolute_difference_in_changes_between_members_as_percent_of_their_mean_size": 4.8}, "CCSD(T) against ωB97M-V": {"on_each_member's_sign": {"agree": 3, "disagree": 0}, "on_each_pair's_order": {"agree": 2, "disagree": 0, "too_close_to_tell": 1}, "mean_difference": 13.2, "mean_absolute_difference_as_percent_of_the_mean_size": 5.5, "mean_absolute_difference_in_changes_between_members_as_percent_of_their_mean_size": 19.5}}}]}